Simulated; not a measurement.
{"property": "core-level binding energies and their shifts (XPS)", "surface": "hydroxylated anatase TiO₂(001), with 4.7 terminal OH per nm²", "species": "What this step leaves on the surface.", "step": "Later ligand exchange, on hydroxylated anatase TiO₂(001), with 4.7 terminal OH per nm²: first Ti(NEt₂)₄ binds at O–H and loses NEt₂ as HNEt₂; and in this step the grafted group loses NEt₂ as HNEt₂ to another O–H", "equation": "O–H* + O–Ti(NEt₂)₃* → (O)₂Ti(NEt₂)₂* + HNEt₂", "notation": "A star marks what is bound to the surface. The atoms before a grafted atom count the surface's hydrogens that its ligands have taken, and it may be bonded to more. NEt₂ is diethylamido.", "molecules": ["Ti(NEt₂)₄, tetrakis(diethylamido)titanium", "HNEt₂, diethylamine"], "structure_from": "r²SCAN+rVV10 in our DFT code relaxed it, after a search with a learned potential. Nothing here shows that the step occurs, and the product may have lower forms.", "series": ["Core levels after a step on several surfaces: first Ti(NEt₂)₄ binds at X–H and loses NEt₂ as HNEt₂; and in this step the grafted group loses NEt₂ as HNEt₂ to another X–H, changing the surface", "Core levels after a step on hydroxylated anatase TiO₂(001), with 4.7 terminal OH per nm²: first TiL₄ binds at O–H and loses L as HL; and in this step the grafted group loses L as HL to another O–H, changing the ligand L", "Core levels after a step on hydroxylated anatase TiO₂(001), with 4.7 terminal OH per nm²: Ti(NEt₂)₄ loses one NEt₂ after another, the first as it arrives from the gas, changing the number of ligands already lost"], "slab": "The slab was cut from the bulk crystal, with 4 trilayers, of which the lowest 2 are held. Split water has opened every third row of its Ti–O–Ti bridges, at places that were sought with the learned potential PET-MAD and ranked in r²SCAN+rVV10. Its back has the same ending, which is held too. Here its cell has 78 O, 37 Ti, 30 H, 8 C and 2 N in all, on 1.28 nm², which makes 0.78 of the added species per nm². The spacing of the opened rows is this cell's, and the slab leaves out the real clean face's reconstruction. One OH in six gives no hydrogen bond.", "definition": "A binding energy is the energy that takes one electron out of that atom's core shell, with the other electrons relaxed and the nuclei held, as in the main line of an X-ray photoelectron spectrum (XPS). It counts from the clean face's vacuum level, with the substrate's own lines held where they are on the clean face, as spectra are aligned in practice. A measured spectrum counts from the sample's Fermi level, and so lies several eV lower, so it's the distances between the lines here, the substrate's included, that compare with one. A shift is this line less the other, so that a positive one is a higher binding energy. Its initial-state part is the change in the depth of the shell's Kohn–Sham level without a hole, and its final-state part is the rest, which is negative where the hole is better screened. Satellites, multiplets and vibrations are left out.", "method": "Plane-wave PAW DFT in VASP 6.6.1, in r²SCAN, HSE06 and PBEsol, all on that one structure, with a cutoff of 450 eV, real-space projectors, Gaussian smearing of 0.05 eV, a shifted 2×2 mesh, and the Coulomb kernel cut off across the vacuum. The PAW files are O, Ti_sv, H, C and N_GW. Each energy is the difference of two self-consistent total energies, with and without the hole (ΔSCF). The hole is spherical and has no spin, and the rest of the core is frozen. The runs have no spin. The electron leaves the slab. Our own classical correction turns the thin slab, with a hole in every cell, into a thick solid with one hole. It treats the hole as a charge in a layered dielectric (after Komsa and Pasquarello, Phys. Rev. Lett. 110, 095505, 2013), whose permittivity is the slab's own answer to a field in r²SCAN. With a hole the bands' fillings are held, with few or no empty bands, so VASP's warnings of too few bands and of their order are expected. The energy is minimised until a step gains under 3 meV, or for at most 16 steps (twice, if those still gain over 30), in PBEsol from the ground state's orbitals, and then in each other functional from the last one's. That aims at the state which grows out of the ground state, though where the hole pulls an empty level down, electrons can drift into it. HSE06 took one point of that mesh, plus r²SCAN's change from there to the whole mesh. Charges are Bader's, from critic2, and count the hole's own. They're only a rough guide to a shift, since a hole makes its atom's basin swell, and the border between two atoms of one element moves easily. So a species' gain of Bader electrons overstates what the hole draws from the slab, most of all where its atom is bonded to the surface. A bond here is a distance within about 0.4 Å of the sum of two covalent radii.", "scale": "The calculation gives only differences, so each functional is made to match one measured line of each element, which no shift depends on: Ti 2p3/2 at 453.8 eV from the Fermi level in titanium (as given by the X-Ray Data Booklet), with HSE06 made to match r²SCAN on TiCl4 gas instead; N 1s at 405.52 eV in NH3 gas (as given by Jana and Herbert, 2023); C 1s at 290.84 eV in CH4 gas (as given by Wang and Chong, 2025); O 1s at 539.9 eV in H2O gas (as given by Ozaki et al., 2016). ", "known_errors": "Our lab check was on OH, water and small molecules on oxides, half of them on TiO₂. r²SCAN missed 14 measured shifts between two lines of one element in one sample by 0.30 eV on average, or 11% of their mean size (HSE06 by 0.31 eV and PBEsol by 0.29 eV), and by 1.1 at most, and had the right sign in 14 of the 14 of 0.2 eV or more. It missed 4 distances between lines of unlike elements by 0.34 eV on average, or 0.16% (HSE06 by 0.26 eV and PBEsol by 0.53 eV), and by 0.5 at most. That met our own marks. It had no case like this one, with such a species on this sort of substrate, so these values' errors may be larger. A transition metal's own line in a compound is less sure: r²SCAN missed 6 measured shifts of Ti, Cr, Fe and Co between gases by 0.45 eV on average, or 18% (HSE06 by 0.30 eV). The scale of Ti is set in a metallic crystal, and carries over to other materials less well. On such scales r²SCAN's binding energies of gases were off from measurements by -0.1 to +0.1 eV for Sn, -1.2 to -0.3 eV for Ti, -1.1 to -0.3 eV for Cr, +0.3 to +0.4 eV for Fe and +0.2 to +0.9 eV for Co (at most 0.3%), and no other element was tested. A distance between such a line and another element's has that error too, and shifts between like compounds should be surer. On the molecules by which we chose the PAW files, r²SCAN's shifts differed on average from those of all-electron PySCF, whose whole core relaxes, by 0.09 eV for Ti (3%; 3 molecules; 0.10 eV in the final-state part alone), 0.04 eV for N (1%; 8 molecules; 0.02 eV in the final-state part alone), 0.05 eV for C (1%; 10 molecules; 0.03 eV in the final-state part alone) and 0.03 eV for O (2%; 8 molecules; 0.05 eV in the final-state part alone). In tests on a few insulators and semiconductors, a line moved by 0.03 eV on average and 0.16 at most with the holes twice as far apart, at the same coverage (21 holes, in PBEsol); by 0.03 eV on average and 0.10 at most with a thicker slab (9 holes, in PBEsol); by 0.01 eV on average and 0.08 at most with a finer k-mesh (15 holes, in PBEsol); by 0.03 eV on average and 0.13 at most with a cutoff of 600 eV and exact projectors (9 holes, in r²SCAN). Between our thin slabs of one compound, the distance of the substrate's own lines from each other varies by up to about 0.4 eV (0.7 in SrTiO₃). No shift of a surface species from a free molecule was checked against measurements, and such a one also has the error of the face's vacuum level. The lines are for this coverage, and include the field of the species in the other cells. In three PBEsol tests outside metals, a quarter of the coverage moved a line by 0.14 to 0.37 eV, or 14 to 27% of the species' change to the vacuum level. A line also depends on its structure: bonds 0.02 Å shorter moved one molecule's Hf 4f by 0.22 eV.", "substrate": {"about": "Its own lines are of a hole on one atom near the clean slab's middle, which is only 5 Å under its outermost atoms, moved by their initial-state shifts to the mean of that element's atoms there.", "binding_energy_eV": {"Ti 2p3/2": {"r²SCAN": 463.5, "HSE06": 463.84, "PBEsol": 463.03}, "O 1s": {"r²SCAN": 535.65, "HSE06": 535.76, "PBEsol": 535.69}}, "standard_deviation_of_those_atoms'_levels_in_r²SCAN_eV": {"Ti": 0.06, "O": 0.12}, "electronic_permittivity_in_the_slab's_middle_in_r²SCAN": 5.7, "change_of_the_vacuum_level_from_the_clean_face's_in_r²SCAN_eV": -0.95}, "lines": [{"line": "Ti 2p3/2", "atom": "Ti1", "which_is": "Ti in C8H20N2Ti, bonded to 2 N, and to 2 O of the surface", "atoms_like_it_with_itself": 1, "bond_lengths_ang": {"N": [1.88, 1.96], "surface O": [1.81, 1.81]}, "height_over_the_clean_face's_outermost_heavy_atom_ang": 1.1, "binding_energy_eV": {"r²SCAN": 461.88, "HSE06": 461.93, "PBEsol": 461.58}, "shifts": [{"from": "the substrate's own line", "eV": {"r²SCAN": -1.62, "HSE06": -1.91, "PBEsol": -1.45}, "initial-state_part_in_r²SCAN_eV": -1.78, "final-state_part_in_r²SCAN_eV": 0.16}, {"from": "free Ti(NEt2)4's Ti bonded to 4 N", "eV": {"r²SCAN": 1.5, "HSE06": 1.56, "PBEsol": 1.45}, "initial-state_part_in_r²SCAN_eV": 2.2, "final-state_part_in_r²SCAN_eV": -0.7}], "in_r²SCAN": {"bader_charge_without_and_with_the_hole_e": [2.13, 1.89], "species'_gain_of_bader_electrons_with_the_hole": 0.5, "correction_for_the_hole's_images_already_included_eV": 2.87}}, {"line": "N 1s", "atom": "N2", "which_is": "N in C8H20N2Ti, bonded to 2 C and Ti", "atoms_like_it_with_itself": 2, "bond_lengths_ang": {"C": [1.46, 1.46], "Ti": [1.88]}, "height_over_the_clean_face's_outermost_heavy_atom_ang": 2.4, "binding_energy_eV": {"r²SCAN": 402.98, "HSE06": 403.05, "PBEsol": 403.14}, "shifts": [{"from": "free Ti(NEt2)4's N bonded to 2 C and Ti", "eV": {"r²SCAN": 0.53, "HSE06": 0.53, "PBEsol": 0.52}, "initial-state_part_in_r²SCAN_eV": 1.53, "final-state_part_in_r²SCAN_eV": -1.0}], "in_r²SCAN": {"bader_charge_without_and_with_the_hole_e": [-1.22, -1.18], "species'_gain_of_bader_electrons_with_the_hole": 0.27, "range_of_the_like_atoms'_initial-state_shifts_from_this_one_eV": [0.0, 0.19], "correction_for_the_hole's_images_already_included_eV": 2.94}}, {"line": "C 1s", "atom": "C3", "which_is": "C in C8H20N2Ti, bonded to 2 H, N and C", "atoms_like_it_with_itself": 4, "bond_lengths_ang": {"H": [1.09, 1.1], "N": [1.46], "C": [1.53]}, "height_over_the_clean_face's_outermost_heavy_atom_ang": 3.3, "binding_energy_eV": {"r²SCAN": 291.01, "HSE06": 291.05, "PBEsol": 291.01}, "shifts": [{"from": "free Ti(NEt2)4's C bonded to 2 H, N and C", "eV": {"r²SCAN": 0.33, "HSE06": 0.33, "PBEsol": 0.32}, "initial-state_part_in_r²SCAN_eV": 1.18, "final-state_part_in_r²SCAN_eV": -0.85}], "in_r²SCAN": {"bader_charge_without_and_with_the_hole_e": [0.33, -0.72], "species'_gain_of_bader_electrons_with_the_hole": 0.19, "range_of_the_like_atoms'_initial-state_shifts_from_this_one_eV": [-0.19, 0.07], "correction_for_the_hole's_images_already_included_eV": 3.08}}, {"line": "C 1s", "atom": "C4", "which_is": "C in C8H20N2Ti, bonded to 3 H and C", "atoms_like_it_with_itself": 4, "bond_lengths_ang": {"H": [1.09, 1.09, 1.09], "C": [1.52]}, "height_over_the_clean_face's_outermost_heavy_atom_ang": 3.5, "binding_energy_eV": {"r²SCAN": 290.2, "HSE06": 290.22, "PBEsol": 290.2}, "shifts": [{"from": "free Ti(NEt2)4's C bonded to 3 H and C", "eV": {"r²SCAN": 0.24, "HSE06": 0.25, "PBEsol": 0.22}, "initial-state_part_in_r²SCAN_eV": 0.96, "final-state_part_in_r²SCAN_eV": -0.72}], "in_r²SCAN": {"bader_charge_without_and_with_the_hole_e": [0.04, -1.07], "species'_gain_of_bader_electrons_with_the_hole": 0.15, "range_of_the_like_atoms'_initial-state_shifts_from_this_one_eV": [-0.18, 0.17], "correction_for_the_hole's_images_already_included_eV": 3.13}}, {"line": "O 1s", "atom": "O5", "which_is": "surface O bonded to Ti, and to Ti of the species", "atoms_like_it_with_itself": 2, "bond_lengths_ang": {"Ti": [1.76], "species Ti": [1.81]}, "height_over_the_clean_face's_outermost_heavy_atom_ang": -0.1, "binding_energy_eV": {"r²SCAN": 535.69, "HSE06": 535.72, "PBEsol": 535.75}, "shifts": [{"from": "the substrate's own line", "eV": {"r²SCAN": 0.04, "HSE06": -0.04, "PBEsol": 0.07}, "initial-state_part_in_r²SCAN_eV": -0.2, "final-state_part_in_r²SCAN_eV": 0.24}], "in_r²SCAN": {"bader_charge_without_and_with_the_hole_e": [-1.09, -0.7], "correction_for_the_hole's_images_already_included_eV": 2.69}}], "agreement_of_the_functionals": {"shifts_whose_sign_they_agree_on": 5, "shifts_whose_sign_they_disagree_on": 0, "other_shifts_within_0.1_eV_of_zero_in_one_or_more": 1, "their_mean_span": "0.12 eV, or 17% of the shifts' mean size"}, "clean_face's_top_atoms'_binding_energies_in_r²SCAN_eV": ["O bonded to H and Ti, 0.1 Å deep: 536.17", "O bonded to H and Ti, 0.1 Å deep: 536.97", "Ti bonded to 5 O, 1.7 Å deep: 463.21", "O bonded to 2 Ti, 0.9 Å deep: 535.73", "O bonded to 3 Ti, 1.9 Å deep: 535.79", "O bonded to 3 Ti, 3.5 Å deep: 535.63"], "structure": {"about": "In Å, with z along the outward normal. The atoms with lines are numbered, and the rest of the species and the slab's nearest atoms follow.", "cell_ang": [[11.325, 0.0, 0.0], [0.0, 11.325, 0.0], [0.0, 0.0, 26.0]], "atoms": ["Ti1 0.00 0.00 0.00", "N2 -1.36 0.01 1.29", "C3 -1.55 -1.08 2.24", "C4 -2.30 2.04 2.36", "O5 -0.36 -1.29 -1.22", "C 1.43 -2.99 0.90", "C 2.01 -1.75 1.56", "N 1.70 -0.52 0.82", "C 2.37 0.67 1.37", "C 2.03 0.97 2.82", "H 1.82 -3.13 -0.11", "H 0.34 -2.96 0.83", "H 1.70 -3.88 1.48", "H 3.10 -1.84 1.62", "H 1.64 -1.68 2.59", "H 3.45 0.55 1.25", "H 2.10 1.53 0.74", "H 2.42 0.22 3.50", "H 0.94 1.03 2.96", "H 2.46 1.94 3.11", "C -2.50 -2.16 1.73", "C -2.44 1.00 1.26", "H -3.49 -1.76 1.51", "H -2.61 -2.95 2.48", "H -2.12 -2.60 0.81", "H -1.92 -0.67 3.19", "H -0.58 -1.53 2.47", "H -2.43 1.50 0.29", "H -3.40 0.49 1.32", "H -1.38 2.61 2.23", "H -3.14 2.74 2.33", "H -2.29 1.58 3.35", "H 2.64 -0.93 -0.53", "Ti -0.27 -2.30 -2.66", "O -0.05 1.53 -0.97", "H 3.78 0.40 -1.26", "O -4.46 1.36 -1.25", "O 3.52 -3.89 -1.99", "H -4.08 -0.17 -1.17", "O 3.92 1.40 -1.26", "O 3.39 -1.08 -1.21", "O -2.14 -2.16 -3.13", "O -0.23 -3.97 -1.97", "O -3.93 -1.16 -1.22", "O 1.62 -2.08 -3.10", "Ti 3.52 -2.21 -2.63", "H -5.42 1.36 -1.08", "O -2.13 2.10 -2.96", "O -0.25 -1.80 -4.63", "Ti -4.00 2.47 -2.65", "Ti -0.21 2.40 -2.54"]}, "run_times": ["the ground state of a slab in VASP, in PBEsol and then r²SCAN, with its answer to a field (155 atoms): 1,423 s on 16 vCPUs (AMD EPYC).", "the ground state of a slab in VASP, in PBEsol and then r²SCAN and then HSE06 (155 atoms): 4,429 s on 16 vCPUs (AMD EPYC).", "a core hole of a slab in VASP, in PBEsol and then r²SCAN, 5 runs (155 atoms): 877 to 1,188 s each on 16 vCPUs (AMD EPYC, Intel Xeon).", "a core hole of a slab in VASP, in PBEsol and then r²SCAN and then HSE06, 5 runs (155 atoms): 2,402 to 4,028 s each on 16 vCPUs (AMD EPYC, Intel Xeon)."]}